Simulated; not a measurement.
{"formula": "Co6ZnAs4", "space_group": "P-6m2", "property": "Bader charges", "method": {"name": "r²SCAN, with Bader's analysis of the density", "program": "our DFT code", "known_error": "In our tests on over 100 crystals, our DFT code's and VASP's mean charges of an element differed by 0.01 e in the median, and by about 0.3 e at most, in perchlorates, where our DFT code's match a calculation with all the electrons."}, "notes": ["Sites are numbered by element in the order of the structure's list, and are given only where an element's atoms differ by 0.05 e or more.", "A Bader charge is not an oxidation state: in a salt it's usually smaller, and in an alloy it also counts how the atoms share the space.", "Our own script averages the atoms' charges, and gives any maximum of the density on a bond between two like atoms of a non-metal or metalloid to those atoms.", "Electrons between the atoms, as in an electride, count as an atom's unless the density has a maximum there.", "The remaining notes are on the crystal's structure and ground state.", "r²SCAN puts the magnetic metals Cr, Fe and Co too low in energy beside many of their compounds, so one that has been made can seem unstable, most of all where that element is among its competing phases.", "r²SCAN can give a metal moments that are too large, or that the real one lacks, and can choose the wrong order."], "caution": "The crystal's structure or ground state is in some doubt; see the notes after the results.", "values": {"mean_charges_e": {"Co": 0.15, "Zn": 0.66, "As": -0.39}, "charges_of_unlike_sites_e": {"Co1": 0.22, "Co2": 0.07, "As1": -0.43, "As2": -0.37}, "mean_basin_volumes_Å3": {"Co": 10.9, "Zn": 12.2, "As": 15.3}}, "structure": {"cell": {"a": 6.849, "c": 3.415}, "sites": [["Co", "3j", 0.5358, 0.4642, 0], ["Co", "3k", 0.1973, 0.8027, 0.5], ["Zn", "1a", 0, 0, 0], ["As", "1c", "1/3", "2/3", 0], ["As", "3k", 0.817, 0.183, 0.5]], "relaxed_in": "r²SCAN", "starting_structure": "a calculated one from the Alexandria database"}, "ground_state": {"method": "r²SCAN", "program": "our DFT code", "energy_above_hull_meV_per_atom": 116, "magnetic_order": "ferromagnetic", "kind_of_order_is_decided_in_this_method": false}, "notes_on_the_results": {"notes": ["The remaining notes are on the crystal's structure and ground state.", "The magnetic order is undecided, since the lowest states are too close to rank with confidence."]}, "run_times": {"this_property": ["Our DFT code, r²SCAN single point with Bader charges (11 atoms, 1,024 k-points, spin-polarised): 53 s on 16 vCPUs (AMD EPYC)."]}}